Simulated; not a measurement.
{"formula": "ScRh6Ir", "space_group": "Fm-3m", "property": "optical response and colour of a metal", "method": {"name": "r²SCAN", "program": "dft", "known_error": "In our tests on 21 metals, its reflectance near 633 nm missed the measured one by 4 percentage points in the median, but by 19 to 28 in copper, TiN and AuAl₂, and in an earlier test by 38 in VN."}, "notes": ["The spectrum is that of independent particles, without local fields or spin–orbit coupling. The free electrons' damping isn't calculated, but taken as 0.1 eV. The transitions between bands are smeared by 0.1 eV, and their lifetimes, which would smooth peaks and dips, are left out.", "A reflectance is a flat surface's at normal incidence, and the colour is that of its mirror reflection in daylight. They and ε are means over polarisations. The film is free-standing and has that mean ε, and the sunlight is AM1.5G. The sphere is far smaller than the wavelength, and a value for a range is a mean over photon energy. The dip is the lowest clear local minimum from 390 to 750 nm, and its place is only rough.", "The lowest plasmon is taken as the first energy at which ε₁ rises through zero with an ε₂ under 2, or under 5 if that zero is sharp. The strongest peak of energy loss can lie far higher. Over 8 eV ε₁ often grazes zero, so the plasmon can be many eV wide, and another zero could have counted. Its energy hasn't been tested against measurement."], "values": {"unscreened_plasma_energy_of_free_electrons_eV": 7.14, "lowest_plasmon_eV": 9.69, "interband_onset_eV": null, "reflectance_percent": {"450 nm": 68, "550 nm": 78, "633 nm": 79, "650 nm": 79}, "permittivity_at_633_nm": {"ε1": -29, "ε2": 27}, "dip_in_reflectance": {"wavelength_nm": 400, "reflectance_percent": 62}, "interband_ε2": {"0.5 eV": 196, "0.75 eV": 101, "1 eV": 69, "1.25 eV": 51, "1.5 eV": 42, "2 eV": 25, "3 eV": 14, "5 eV": 7.3}, "plasmonic_quality_−ε1/ε2_at_633_nm": 1.0, "colour_CIELAB": {"L*": 91, "a*": -2, "b*": 7, "C*": 7}, "sunlight_absorbed_by_an_opaque_piece_percent": 21, "daylight_through_a_10_nm_film_percent": 15, "absorption_of_a_small_sphere_in_water_um2_per_um3": {"400 to 700 nm": 11, "700 to 1350 nm": 1.8}, "mean_interband_ε2_from_800_to_2500_nm": 81}, "structure": {"cell": {"a": 7.684}, "sites": [["Sc", "4a", 0, 0, 0], ["Rh", "24d", 0, 0.25, 0.25], ["Ir", "4b", 0.5, 0.5, 0.5]], "relaxed_in": "r²SCAN", "starting_structure": "a calculated one from the Open Quantum Materials Database"}, "ground_state": {"method": "r²SCAN", "program": "dft", "energy_above_hull_meV_per_atom": 0, "magnetic_order": "none"}, "notes_on_the_results": {"notes": ["With the transitions between bands, the lowest plasmon lies at 9.69 eV, where the mean ε₁ rises through zero and ε₂, with the free electrons' part, is 1.5.", "The mean ε₂ of the transitions between bands is already over 1 at 0.3 eV, the lowest energy that is looked at, so no onset is given. A clear window, in which it stays under 1 just above the plasmon, is looked for only where the plasmon lies under 5 eV.", "The absorption of a small sphere of it in water has no strong, clear peak between 0.5 and 5 eV, but rises to 70 μm² per μm³ by 5 eV. The sphere's plasmon needs ε₁ near −3.5 and a small ε₂."]}, "run_times": {"this_property": ["r²SCAN single point with independent-particle optics (8 atoms, 8×8×8 k-mesh, 76 empty bands, k·p interpolation between the k-points): 4.3 min on 4 vCPUs (AMD EPYC)."]}}